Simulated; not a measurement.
{"formula": "LiMn2(PO4)2", "space_group": "P2_1", "property": "band gap", "method": {"name": "HSE06, without phonons or spin–orbit coupling", "program": "dft", "known_error": "In our tests on 44 magnetic insulators of 3d metals, HSE06 missed the measured gap, mostly an edge of absorption, by 0.7 eV on average, and was usually too wide."}, "notes": ["Whether the gap is direct is judged in the zone of the magnetic cell, which is twice as large as the crystal's primitive cell and folds its bands.", "HSE06 can hold up moments and open a false gap in a compound that is really a metal, as many with one d electron or a mixed valence are.", "The remaining notes are on the crystal's structure and ground state.", "r²SCAN+U can choose the wrong magnetic order, or give one to a crystal that really has none."], "structure": {"cell": {"a": 4.821, "b": 10.015, "c": 6.053, "beta": 90.38}, "sites": [["Li", "2a", 0.2466, 0, 0.2123], ["Mn", "2a", 0.211, 0.7101, 0.0045], ["Mn", "2a", 0.3084, 0.2761, 0.4955], ["P", "2a", 0.1621, 0.5892, 0.502], ["P", "2a", 0.3284, 0.3948, 0.9958], ["O", "2a", 0.0148, 0.388, 0.9818], ["O", "2a", 0.0118, 0.6461, 0.7083], ["O", "2a", 0.0257, 0.6642, 0.3092], ["O", "2a", 0.0968, 0.4383, 0.4936], ["O", "2a", 0.4399, 0.537, 1.0007], ["O", "2a", 0.4498, 0.3117, 0.191], ["O", "2a", 0.474, 0.3269, 0.7915], ["O", "2a", 0.4781, 0.6099, 0.5147]], "relaxed_in": "r²SCAN+U (U = 1.7 eV on Mn)", "starting_structure": "a calculated one from the Materials Project"}, "values": {"band_gap_eV": 0.88, "gap_type": "indirect", "least_direct_gap_eV": 1.17, "sizes_of_the_largest_moments_within_atomic_spheres_μB": {"Mn": 4.14}}, "ground_state": {"method": "r²SCAN+U", "program": "dft", "energy_above_hull_meV_per_atom": 15, "band_gap_eV": 0.17, "magnetic_order": "antiferromagnetic"}, "run_times": {"this_property": ["HSE06 single point with band energies, 3 runs (52 atoms, 12 k-points, spin-polarised): from 84 s to 3.5 min (both of those: bands at 8 k-points) on 32 vCPUs, summing to 6.8 min.", "PBEsol+U single point, 2 runs (52 atoms, 6 k-points, spin-polarised): 35 to 40 s each on 4 vCPUs (Intel Xeon).", "PBEsol+U search for the lowest filling of the orbitals (52 atoms, 6 k-points, spin-polarised, light settings): 44 s on 4 vCPUs (Intel Xeon).", "Together these used 3.8 vCPU-hours."]}}